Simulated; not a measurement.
{"formula": "Se2S", "space_group": "C2", "property": "point defect", "of": {"defect": "O on S's site"}, "method": {"name": "r²SCAN+rVV10 supercell at one k-point, searched from several starting structures in PBEsol, corrected for its size, and set against HSE06's band edges", "program": "VASP 6.6.1, with our DFT code for the band edges and the permittivity, and pydefect 0.10.1 for the correction"}, "notes": ["Charges from +2 to −2 were calculated, in a supercell of 48 atoms whose images lie 11.5 Å apart. There, at one mean-value k-point, away from Γ, VASP relaxed 19 defect structures with PBEsol, and then, with r²SCAN+rVV10, the best at each charge that the defect held. A relaxation stops, often at its first step in the second functional, once it is predicted to gain under 4 meV more in the first or 8 meV in the second, and that gain is counted. One that runs out of steps may have up to 50 meV left. The size correction (after Kumagai and Oba) uses a static permittivity of 6.5 to 12.2 by axis.", "O₂ is taken as no richer than at 1000 K and 1 bar, and all else is at 0 K.", "The remaining notes are on the crystal's structure and ground state.", "The gap in r²SCAN+rVV10 is typically 20 to 30% too narrow, by our tests."], "caution": "Some of these results are doubtful; see the notes after them.", "values": {"host_band_gap_eV": 2.05, "stable_charges": [0, -1, -2], "transition_levels": [{"charges": "0/-1", "above_valence_band_eV": 1.57, "below_conduction_band_eV": 0.48}, {"charges": "-1/-2", "above_valence_band_eV": 1.74, "below_conduction_band_eV": 0.31}], "formation_energy_with_fermi_level_at_valence_band_top_eV": {"+2": 1.82, "+1": 1.77, "0": 1.23, "-1": 2.81, "-2": 4.54}, "formation_energy_with_fermi_level_in_mid_gap_eV": 1.23, "growth_for_these_energies": {"favours_the_defect": "most", "chemical_potentials_from_elements_at_0_K_eV": {"O": -1.6, "S": 0.0}, "in_equilibrium_with": ["the phases into which the crystal would decompose, in its place", "elemental S", "solid SO₂ from the Materials Project"]}, "unpaired_electrons": {"0": 0, "-1": 1, "-2": 0}, "capture_of_a_carrier": {"charge_before": -1, "captures": "hole", "zero_phonon_line_eV": 1.57, "relaxation_energy_eV": 0.75, "mean_phonon_energy_meV": 13, "huang_rhys_factor": 59.3, "classical_barrier_to_nonradiative_capture_eV": 0.22, "emission_peak_if_radiative_eV": 0.82, "emission_width_at_300_K_eV": 0.47}}, "structure": {"cell": {"a": 7.288, "b": 4.448, "c": 4.824, "beta": 90.69}, "sites": [["Se", "4c", 0.1148, 0, 0.3256], ["S", "2a", 0, 0.6933, 0]], "relaxed_in": "r²SCAN+rVV10", "starting_structure": "a calculated one from the Alexandria database"}, "ground_state": {"method": "r²SCAN+rVV10", "program": "our DFT code", "energy_above_hull_meV_per_atom": 35, "magnetic_order": "none"}, "notes_on_the_results": {"notes": ["Aligned by the mean electrostatic potential, HSE06's valence-band top lies 0.25 eV below r²SCAN+rVV10's, and its conduction-band bottom 0.33 eV above r²SCAN+rVV10's, whose gap is 1.46 eV with the supercell's settings. Unless it is said below, a deep level stays put while those edges move, so its depth changes by that edge's shift.", "At a charge of 0, it has 2 Se at 1.87 Å, where S had 2 Se at 2.24 Å, and lies 0.4 Å off the site. At a charge of −1, with one unpaired electron and 77% of the atoms' spin on one Se and one O, it has 1 Se at 1.72 Å, where S had 2 Se at 2.24 Å (of which 1 Se is now 2.66 Å away), and lies 0.7 Å off the site. At a charge of −2, it has 1 Se at 1.72 Å, where S had 2 Se at 2.24 Å (of which 1 Se is now 3.33 Å away), and lies 1.0 Å off the site.", "At a charge of +2 it or the atoms near it can rearrange, but the best such structure that was found misses being stable by 0.58 eV where it comes nearest: it has 1 S at 1.48 Å, where S had 2 Se at 2.24 Å (of which 2 Se are now 2.82 to 4.10 Å away), and lies 1.4 Å off the site, and one S atom has moved 1.6 Å towards the defect's site.", "These energies put the crystal 35 meV per atom above its competing phases of other formulas, so it is taken as level with them, which narrows the chemical potentials' range or fixes them.", "At a charge of −1 the defect can capture a hole from the valence-band top, which frees 1.57 eV. The atoms then move, by 7.7 amu^½ Å in mass-weighted distance, and give 0.75 eV to phonons, so the emission peaks at 0.82 eV. By the forces that set off that motion, the phonons' mean energy is 13 meV, and so the Huang–Rhys factor is 59. That makes the band 0.23 eV wide at half its height in the cold, and 0.47 eV at 300 K. The two states' parabolas cross 0.22 eV up, which is the classical barrier to capture without light. Any error in HSE06's gap passes into these energies. Stiff modes rule the phonons' mean energy, so the Huang–Rhys factor is a lower bound. In our tests in GaN, this method's emission peaks were 0.15 to 0.9 eV too low.", "The level (−1/−2) lies inside r²SCAN's own conduction band, and would leave the gap if it moved with that edge to HSE06's. The charge −1 is stable by only 0.08 eV, which is within this method's error, so it may not be stable at all. An electron that might trap itself beside it wasn't sought. Only the nearest neighbours are listed, so longer bonds may be left out."], "on_the_method": {"known_error": "This sort of defect wasn't checked systematically, but donors' levels deeper than 0.1 eV were 0.4 eV from measured ones on average, and anion vacancies' 0.6 eV; formation energies were 0.5 eV off for Schottky and Frenkel pairs, nearly all in halides, and a like calculation of neutral oxygen vacancies was 0.8 eV off."}}, "run_times": {"this_property": ["Our DFT code, r²SCAN single point, 2 runs (3 atoms): 6 s (128 k-points) and 9 s (486 k-points) on 4 vCPUs (Intel Xeon).", "Our DFT code, r²SCAN single point with band energies, 3 runs (3 atoms, 128 k-points): from 6 s (bands at 27 k-points) to 11 s (bands at 215 k-points) on 4 vCPUs (Intel Xeon), summing to 24 s.", "Our DFT code, HSE06 single point with band energies (3 atoms, 180 k-points, bands at 7 k-points): 59 s on 16 vCPUs (Intel Xeon).", "Our DFT code, r²SCAN single point with band energies (3 atoms, 240 k-points, bands at 4 k-points): 4 s on 4 vCPUs (AMD EPYC).", "Our DFT code, r²SCAN DFPT Γ-point phonons, permittivity and Born charges with their ground state (3 atoms, 180 k-points, further k-points of its own for the field's response): 17 s on 16 vCPUs (Intel Xeon).", "pydefect, finite-size charge corrections, 19 runs: 2 to 3 s each on 4 vCPUs (AMD EPYC), summing to 41 s.", "Its runs, timed or not, include those on the perfect crystal, and any on an element, but not those behind its hull of competing phases."]}}